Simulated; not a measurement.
{"property": "adsorption energy", "adsorbate": "PhSH", "adsorbate_name": "benzenethiol", "adsorbate_formula": "C6H6S", "surface": "Mo(110), with half a layer of O in threefold hollows (2×1)", "series": ["Adsorption of H2S and the thiols, RSH, on Mo(110), with half a layer of O in threefold hollows (2×1), changing the group R", "Adsorption of substituted benzenes on Mo(110), with half a layer of O in threefold hollows (2×1), changing the substituent", "Adsorption of PhSH on metals with adsorbed O, changing the metal, with its usual cover of O", "Adsorption of PhSH on the metals, nitrides and oxides that meet in selective deposition, changing the surface"], "definition": "The energy of the slab with one adsorbate, less those of the relaxed clean slab and the free adsorbate, so that a negative one means binding. It has no zero-point, thermal or spin–orbit term.", "method": "Plane-wave PAW DFT, with a dipole correction and Gaussian smearing of 0.2 eV, extrapolated to none. r²SCAN+rVV10 relaxed the slabs at a cutoff of 570 eV with a Γ-centred 3×3 mesh. rev-vdW-DF2 and vdW-DF2 each relaxed the lowest structure and its references again, with no search of its own (so a looser form may be lower in it) and with the slab scaled to its own lattice, at 510 eV (570 for vdW-DF2). The free adsorbate is in a box, at Γ with 0.01 eV of smearing, relaxed from a conformer that the learned potential OrbMol chose. The DFT code's cutoffs are the middle of a smooth edge, and its single points have its search for lower electronic states. The slab's runs have no spin.", "slab": "The slab was cut from the bulk crystal, with 4 atomic layers. The lowest 2 are held at the bulk's places. Its cell has 64 Mo and 8 O, and one adsorbate on one side, which is 0.89 per nm².", "search": "The learned potential PET-MAD with D3 and another learned potential proposed poses from 240 starts and 64 further moves. DFT took a few steps in 10 trials, and went on to relax 4. The search was for the whole molecule, and didn't look for its reactions, whose products may lie much lower. Starts were put in contact, so a barrier may lie between the gas and a structure here.", "known_errors": "This sort of face wasn't checked against measurements. On others r²SCAN+rVV10 mostly bound small adsorbates too strongly, with mean errors of 23% for atoms, radicals and CO on bare metals, 31% for other molecules there and 41% on bare conducting compounds. Against the RPA on its own structures, on Cu, Ru, Mo and TiN, r²SCAN+rVV10 bound molecules more strongly by 0.42 eV on average (44%, in 38 cases), and atoms and radicals by 0.45 eV (12%, in 17). rev-vdW-DF2 did so by 21% and 13%. In 70 random cases, two searches that were at least as thorough as this one differed by over 0.05 eV in five (by up to 1.2 eV, or about 50%), and in a sixth only one of them found a minimum with the molecule whole. So a lower structure is missed in a few per cent or more. In 25 cases, 1.3 to 2 times the area moved the energy by 0.02 eV on average (1%), and 0.19 at most. On ten metallic faces two more held layers moved CO's and O's energies by 0.06 eV on average (2%), and by 0.13 at most.", "notes": ["The pattern of O is borrowed from W(110)."], "adsorption_energy_eV": {"r²SCAN+rVV10": -1.39, "rev-vdW-DF2": -1.23, "vdW-DF2": -0.93}, "agreement": "The 3 functionals agree on the sign. They span 0.46 eV, or 33% of r²SCAN+rVV10's value.", "log10_of_the_desorption_rate_per_s": {"about": "Only an estimate, which takes the binding energy for the barrier. Its prefactor of 1e16 per second is assumed, and could be off by two or three powers of ten. Each 0.1 eV of error in the energy is about another, and r²SCAN+rVV10 mostly binds too strongly, so the true rate is probably higher, and may lie outside the range. A reaction may come first.", "150 °C": {"r²SCAN+rVV10": -1, "range_over_the_functionals": [-1, 5]}, "300 °C": {"r²SCAN+rVV10": 4, "range_over_the_functionals": [4, 8]}}, "in_r²SCAN+rVV10": {"geometry": {"about": "A bond here is a distance within 0.4 Å of the sum of two covalent radii, or 0.3 Å with H.", "binding": "Its S is bonded to 1 Mo of the surface.", "bonds_to_the_surface": {"adsorbate S (which had bonds to 1 C and 1 H) to surface Mo (which had 1 O among its neighbours)": {"ang": [2.63], "bond_index_ICOBI": [0.32]}}, "height_of_its_lowest_S_over_the_outermost_O_ang": 1.46, "its_most_changed_bonds_free_and_adsorbed_ang": {"S–C": [[1.762, 1.782]], "S–H": [[1.341, 1.351]]}, "angles_free_and_adsorbed_deg": {"at its bonded S": [[96.8], [98.3]]}, "largest_move_in_the_slab_but_for_H_ang": {"Mo": 0.13}, "shortest_distance_to_its_periodic_images_ang": 6.18}, "parts_of_the_energy_eV": {"straining_the_slab": 0.15, "straining_the_adsorbate": 0.03, "between_its_periodic_images_without_the_slab": 0.0, "joining_the_two_in_those_shapes": -1.57}, "rVV10's_term_within_the_whole_eV": -0.62, "bader_charges_e": {"net_on_the_adsorbate's_atoms": 0.15, "at_its_closest_bonds_before_and_after": {"adsorbate S (which had bonds to 1 C and 1 H)": [0.1, 0.01], "surface Mo (which had 1 O among its neighbours)": [0.37, 0.46]}}, "dipole_of_the_free_adsorbate_debye": 1.03, "work_function_clean_and_covered_eV": [5.17, 4.26], "d_band_centre_of_the_clean_site_from_the_fermi_level_eV": {"Mo": -0.37}, "other_relaxed_structures": [{"binding": "Its S is bonded to 1 Mo of the surface.", "closest_bonds": ["adsorbate S (which had bonds to 1 C and 1 H) to surface Mo (which had 1 O among its neighbours), 2.66 Å"], "energy_from_the_same_zero_eV": -1.32}], "structure": {"about": "In Å, from the slab's nearest atom, with z along the outward normal.", "cell_ang": [[10.891, 0.0, 0.0], [-3.63, 10.268, 0.0], [0.0, 0.0, 29.0]], "adsorbate": ["S 3.25 -0.91 1.46", "C 3.19 0.75 2.10", "C 2.03 1.52 2.02", "C 2.06 2.84 2.45", "C 3.24 3.39 2.95", "C 4.38 2.60 3.04", "C 4.36 1.28 2.63", "H 1.94 -1.21 1.56", "H 1.10 1.09 1.67", "H 1.16 3.44 2.39", "H 3.27 4.43 3.26", "H 5.30 3.02 3.43", "H 5.26 0.67 2.67"], "nearest_atoms_of_the_slab": ["O 0.00 0.00 0.00", "O 0.90 -2.57 0.01", "Mo 4.02 -0.86 -1.06", "O 5.55 0.06 0.05", "Mo 1.41 -0.92 -1.14", "Mo 0.52 1.64 -1.13", "O 4.57 2.60 -0.02", "O -0.89 2.58 0.01", "O 3.63 5.15 0.01", "Mo 3.13 1.76 -1.19", "Mo 2.33 -3.50 -1.12", "O 6.36 -2.55 0.02", "Mo 2.22 4.32 -1.18", "Mo -0.37 4.21 -1.11"]}}, "as_the_other_functionals_relaxed_it": {"rev-vdW-DF2": {"lattice_longer_by_percent": 0.1, "binding": "Its S is bonded to 1 Mo of the surface. It donates 1 hydrogen bond.", "bond_from_its_S_to_Mo_ang": 2.63}, "vdW-DF2": {"lattice_longer_by_percent": 2.7, "bond_from_its_S_to_Mo_ang": 2.84}}, "orbital_levels_from_the_vacuum_eV": {"about": "An empty level within 1.2 eV of the vacuum is left out.", "r²SCAN+rVV10": {"free_adsorbate": {"highest_filled": -5.56}}}, "runs_below": "They are those on the slab with its adsorbate, and any that ran out of memory. The references' had like inputs, and are left out with their warnings. The first steps were stopped after six on purpose, which the DFT code can call a failure.", "run_times": ["relaxations with a learned potential, and not DFT (85 atoms): 36 s on one shared H100.", "search for poses with the learned potential PET-MAD-S 1.6.0 and D3 (85 atoms): 749 s on 16 vCPUs (Intel Xeon).", "r²SCAN+rVV10 first steps from several poses in the DFT code, 3 runs (85 atoms): 1,603 to 1,846 s each on 8 vCPUs (AMD EPYC, Intel Xeon).", "r²SCAN+rVV10 relaxation, 4 runs (85 atoms): 260 to 1,925 s each on 8 vCPUs (AMD EPYC, Intel Xeon).", "r²SCAN+rVV10 single point, 2 runs (85 atoms): 173 to 440 s each on 16 vCPUs (AMD EPYC).", "run in the DFT code that needed more memory, 2 runs: 110 to 353 s each on 8 vCPUs (AMD EPYC).", "rev-vdW-DF2 relaxation (85 atoms): 461 s on 8 vCPUs (AMD EPYC).", "rev-vdW-DF2 single point (85 atoms): 76 s on 16 vCPUs (AMD EPYC).", "vdW-DF2 relaxation (85 atoms): 933 s on 16 vCPUs (AMD EPYC).", "vdW-DF2 single point (85 atoms): 87 s on 16 vCPUs (AMD EPYC)."]}